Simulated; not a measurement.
{"formula": "Sr3Al2NpO9", "space_group": "P-3m1", "property": "refractive index and optical absorption", "method": {"name": "r²SCAN by independent particles, moved to HSE06's gap, without excitons, local fields, phonons or spin–orbit coupling", "program": "dft", "known_error": "We have no test on magnets, and in our tests on 54 other crystals with direct gaps over 1.2 eV, it missed the refractive index measured below the gap by 3% on average."}, "notes": ["In a magnet one shift for all transitions is crude, and those within an ion's own shell, which colour many such crystals, are missing. With Np, spin–orbit coupling could lower the edge by anything from almost nothing to about 1.2 eV, and no value from this spectrum is corrected for that. If p, d or f levels of Np form a band edge, spin–orbit coupling mixes them, which can brighten a weak or forbidden transition, though not one that parity forbids. r²SCAN misplaces the f levels of Np, so the transitions from or to them are unreliable.", "Spin–orbit coupling, which is left out, splits a partly filled f shell, and may change the gap and this spectrum markedly.", "The onsets share the error of HSE06's gap. We have no test on such magnets, and in our tests on four magnetic dioxides of actinides HSE06 missed the measured gap by 0.3 eV on average.", "The remaining notes are on the crystal's structure and ground state.", "A partly filled 5f shell has several states in r²SCAN, and a calculation can end in one that is up to 0.1 eV per atom above the lowest, with another gap and another ranking of the magnetic orders.", "The ground state's moments on neptunium are the spins alone, without the orbital moments that spin–orbit coupling brings. The real moments on neptunium, and their order, may be quite different, or they may vanish.", "r²SCAN puts the filled 5f levels of neptunium too high and the empty ones too low, so the real gap may be much wider than r²SCAN's, as it was by 1.5 to 2 eV in our tests of three dioxides.", "With spin–orbit coupling a gap in r²SCAN is usually too narrow, so it needn't be nearer the real one than the gap without.", "r²SCAN can choose the wrong magnetic order, or give one to a crystal that really has none."], "caution": "Some of these results are doubtful; see the notes after them.", "values": {"refractive_index_at_long_wavelengths": 2.04, "electronic_permittivity": 4.16, "refractive_index_at_589_nm": 2.11, "refractive_index_at_589_nm_by_polarisation": {"across c": 2.09, "along c": 2.15}, "birefringence_at_long_wavelengths": 0.05, "birefringence_at_589_nm": 0.061, "abbe_number": 18, "onset_of_direct_absorption_at_1_per_μm_eV": 3.37, "onset_above_band_gap_eV": 0.17, "onset_of_direct_absorption_at_10_per_μm_eV": 3.47, "direct_absorption_at_589_nm_per_μm": 0, "efficiency_of_an_ideal_solar_cell_0.5_μm_thick_by_direct_absorption_percent": 1.9}, "structure": {"cell": {"a": 5.526, "c": 6.896}, "sites": [["Sr", "1a", 0, 0, 0], ["Sr", "2d", "1/3", "2/3", 0.3018], ["Al", "2d", "1/3", "2/3", 0.8567], ["Np", "1b", 0, 0, 0.5], ["O", "3e", 0.5, 0, 0], ["O", "6i", 0.1725, 0.8275, 0.6759]], "relaxed_in": "r²SCAN", "starting_structure": "a calculated one from the Alexandria database"}, "ground_state": {"method": "r²SCAN", "program": "dft", "energy_above_hull_meV_per_atom": 39, "magnetic_order": "antiferromagnetic"}, "notes_on_the_results": {"notes": ["Every transition is moved up by 1.10 eV, which makes the least direct gap 3.21 eV, as in HSE06. That is also its band gap, to within 0.02 eV.", "The transition across r²SCAN's least direct gap is forbidden or nearly so: its Kane energy 2|p|²/m is under 0.01 eV. The first transition at that point whose mean Kane energy is 1 eV or more lies 2.04 eV higher.", "The polarisations' onsets lie close together: their spread, from where one reaches 1 per μm to where all do, is 0.01 eV.", "Up to 10 eV, the mean ε₂, smoothed by 0.1 eV, has peaks of 2.8 at 4.4 eV, 2.6 at 5.7 eV and 2.5 at 6.7 eV.", "Sunlight (AM1.5G) offers 1.1 mA/cm² above the band gap of 3.20 eV, of which a film 500 nm thick on a mirror, with no reflection at its front, absorbs 0.7. With only the radiative loss of a perfect absorber with that gap, a film's efficiency would be 1.9%.", "The order of its spins splits polarisations that the given structure makes alike, so the spread of the onsets is unsure, and the birefringence may owe something to that order."]}, "run_times": {"this_property": ["HSE06 single point with band energies, 2 runs (30 atoms, 30 k-points, bands at 6 k-points, spin-polarised): 6.5 to 7.3 min each on 16 vCPUs (AMD EPYC).", "PBEsol+U single point, 2 runs (30 atoms, 12 k-points, spin-polarised): 8 to 9 s each on 4 vCPUs (AMD EPYC).", "PBEsol+U search for the lowest filling of the orbitals (30 atoms, 12 k-points, spin-polarised, light settings): 7 s on 4 vCPUs (AMD EPYC).", "r²SCAN single point with independent-particle optics, 2 runs (30 atoms, 144 k-points, spin-polarised): 27 s (1 k-point for the optics, 96 empty bands) and 15 min (136 empty bands, k·p interpolation between the k-points) on 16 vCPUs (AMD EPYC).", "Together these used 7.8 vCPU-hours."]}}